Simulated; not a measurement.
{"material": "amorphous In₅₀Al₂₇Sn₂₃ oxide", "nominal_atomic_percent": {"Al": 10.33, "In": 19.12, "O": 61.76, "Sn": 8.8}, "how_its_cells_were_made": "The learned potential PET-MAD-S 1.6 cooled 6 melts of about 102 atoms (starting temperature 3600 to 4100 K) at 79 to 91 K/ps, with its pressure corrected to DFT's, to 45% of their starting temperature, and then to 300 K in a few ps. VASP, in r²SCAN+rVV10 without spin, then relaxed each glass's atoms and volume at 0 K. Springs kept the hot anions from pairing. So fast a quench leaves more disorder than a real glass has, and the composition may really crystallise or unmix.", "cells": 6, "density": {"method": "The volume that VASP's r²SCAN+rVV10 gave after the learned potential's quench.", "known_error": "It was 4% from the measured density (root mean square) in 45 oxide glasses and dense films.", "g_per_cm3": 5.99}, "thermal_conductivity": {"method": "Calculated by the harmonic theory of Allen and Feldman, in r²SCAN+rVV10 without spin, by our plane-wave PAW DFT code. That relaxed each cell's atoms again at its volume, to 0.003 eV/Å, and found its force constants by perturbation theory, at 500 eV and Γ. They were interpolated to 4×4×4 wavevectors, with the long-ranged forces of the Born charges. A mode's diffusivity sums its couplings to the others by the heat flux, and we gave that sum's delta function a Gaussian's standard deviation of 1.1 to 1.2 meV, which is four spacings of the lower half of the modes. The modes have Bose–Einstein statistics, and the structure is frozen at every temperature. Anharmonicity, the long free paths of sound waves, any electrons' heat and a film's interfaces are left out.", "known_error": "It usually reads low, and it failed its check on films. For about 55 bulk oxide glasses at room temperature, it gave a median 0.8 of the measured value, and 0.65 to 1.1 for eight in ten. About a quarter of those were measured as diffusivities, which we multiplied by our own heat capacities. For 19 oxide and nitride films the median was 0.8 too, but that range was 0.5 to 1.6, and it predicted the changes between one laboratory's films no better than assuming none. In–Zn and In–Ga–Zn oxides read 0.45 to 0.75, and no oxide of Hf or Zr could be checked. Other temperatures are nearly unchecked, and the cold values can be much lower still, as Si₃N₄'s was at 100 K.", "numerical_tests": "In tests on three to fourteen oxide cells each, other k-points, a higher cutoff or HSE06 moved the value at 300 K by under 2%. Twice the atoms moved Al₂O₃'s by 2%, and SiO₂'s by −1 ± 8%. VASP's force constants, with our own sum, agreed within 3% in two cells.", "at_300_k_w_per_m_k": 0.779, "its_standard_error_over_the_cells": 0.006, "by_cell_at_300_k_w_per_m_k": {"1": 0.774, "2": 0.785, "3": 0.766, "4": 0.76, "5": 0.798, "6": 0.792}, "thermal_diffusivity_at_300_k_mm2_per_s": 0.316, "by_temperature_w_per_m_k": {"100 K": 0.411, "150 K": 0.553, "200 K": 0.655, "250 K": 0.728, "300 K": 0.779, "400 K": 0.843, "500 K": 0.878, "600 K": 0.9}}, "minimum_thermal_conductivity": {"method": "Cahill and Pohl's formula, for comparison, with the speeds of sound from Voigt's averages of VASP's r²SCAN+rVV10 elastic constants. For those a learned potential proposed how the ions follow a strain.", "known_error": "For about 75 oxides and nitrides, the value at 300 K was a median 1.0 times the measured one, and 0.7 to 1.6 for eight in ten. Such cells' Young's moduli average about a fifth under the measured ones, so the speeds are probably a tenth low.", "longitudinal_and_transverse_speeds_km_per_s": [5.37, 2.71], "at_300_k_w_per_m_k": 0.98, "at_high_temperature_w_per_m_k": 1.1}, "thermodynamics": {"method": "Our harmonic sums over the same r²SCAN+rVV10 modes of our DFT code, at constant volume.", "known_error": "They weren't checked against measurements. They leave out anharmonicity, expansion, the glass transition and the configurational entropy.", "heat_capacity_j_per_g_k": {"100 K": 0.169, "150 K": 0.254, "200 K": 0.322, "250 K": 0.373, "300 K": 0.412, "400 K": 0.462, "500 K": 0.49, "600 K": 0.508}, "vibrational_entropy_at_300_k_j_per_k_and_mole_of_atoms": 19.5, "zero_point_energy_mev_per_atom": 70.2}, "vibrations": {"method": "Our sums over the same harmonic r²SCAN+rVV10 modes and Allen–Feldman diffusivities of our DFT code, with the cells pooled. A participation ratio is 1 where all atoms share a mode's energy equally.", "known_error": "They weren't checked against measurements. In four cells of various glasses, VASP's wavenumbers agreed within about 5 cm⁻¹ (root mean square). So small a cell describes the lowest band poorly, and overstates a localised mode's participation ratio.", "columns": ["per cent of the modes", "their mean diffusivity in mm²/s", "per cent of the conductivity at 300 K", "their mean participation ratio at Γ", "per cent of the infrared intensity at Γ, by the Born charges of every cell"], "by_wavenumber_per_cm": {"0 to 50": [1.6, 0.862, 6.0, 0.12, 0.3], "50 to 100": [7.4, 0.495, 15.5, 0.23, 1.2], "100 to 150": [9.9, 0.423, 17.4, 0.28, 2.4], "150 to 200": [8.9, 0.367, 13.1, 0.34, 3.6], "200 to 250": [8.0, 0.293, 9.1, 0.39, 6.1], "250 to 300": [7.1, 0.259, 6.8, 0.37, 6.0], "300 to 350": [6.7, 0.242, 5.6, 0.34, 6.5], "350 to 400": [6.4, 0.232, 4.9, 0.33, 7.3], "400 to 450": [6.6, 0.249, 5.0, 0.32, 10.0], "450 to 500": [6.5, 0.266, 4.8, 0.29, 12.7], "500 to 550": [5.9, 0.24, 3.7, 0.28, 8.7], "550 to 600": [5.4, 0.225, 2.9, 0.25, 8.7], "600 to 650": [5.2, 0.194, 2.1, 0.2, 6.9], "650 to 700": [4.5, 0.164, 1.4, 0.16, 5.4], "700 to 750": [3.7, 0.147, 0.9, 0.14, 4.8], "750 to 800": [3.2, 0.128, 0.6, 0.11, 4.1], "800 to 850": [1.9, 0.097, 0.2, 0.06, 3.2], "850 to 900": [0.8, 0.059, 0.1, 0.04, 1.3], "900 to 950": [0.2, 0.037, 0.0, 0.02, 0.6], "950 to 1000": [0.1, 0.038, 0.0, 0.02, 0.2]}}, "dielectric_response": {"method": "Perturbation theory in r²SCAN+rVV10 by our DFT code, on a shifted 2×2×2 mesh, with the ions' part from the harmonic modes at Γ. One soft mode can dominate that part in a cell, so these are medians over every cell.", "known_error": "These weren't themselves checked against measurements. In 356 oxide cells both constants were a median 2% above those of a method in VASP, whose static constant erred by about 25% against measured oxides. That one was 1.6 to 1.8 times too high for five of nine films with much La or Zr, and only 0.4 to 0.6 of the four highest measured constants, those of Nb₂O₅, SrTa₂O₆, LaLuO₃ and a bismuth borate.", "electronic_dielectric_constant": 3.97, "static_dielectric_constant": 15.0, "mean_born_charges_e": {"Al": 2.86, "In": 3.28, "O": -2.06, "Sn": 3.97}}, "run_times": ["r²SCAN+rVV10 relaxation, perturbation theory with a field and Allen–Feldman sums in our DFT code, 6 runs (102 atoms): 548 to 672 s each on 16 vCPUs (AMD EPYC)."]}